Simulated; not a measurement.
{"formula": "AgZn2AlTe4", "space_group": "I-42m", "property": "self-trapping of a carrier as a small polaron", "of": {"carrier": "hole"}, "method": {"name": "r²SCAN+rVV10 supercell at one k-point, searched from several distortions in PBEsol, with the carrier's self-interaction avoided by taking its energy from an orbital of the distorted, neutral cell and its forces from a run with a twentieth of it", "program": "VASP 6.6.1, with our DFT code for the permittivities", "known_error": "In 34 cases in oxides and halides, of which only three were free holes, it agreed with measurement on whether a carrier traps itself."}, "notes": ["A starting distortion around a single atom was calculated for Te and Ag, and for no other element.", "The values leave out spin–orbit coupling.", "The remaining notes are on the crystal's structure and ground state.", "r²SCAN+rVV10 puts Cu's and Ag's filled d levels too high, so such a compound's gap is typically 0.6 to 1.1 eV too narrow, and can close.", "With spin–orbit coupling a gap in r²SCAN+rVV10 is usually too narrow, so it needn't be nearer the real one than the gap without."], "values": {"trapping_energy_eV": 0.0}, "structure": {"cell": {"a": 6.202, "c": 12.129}, "sites": [["Ag", "2a", 0, 0, 0], ["Zn", "4d", 0, 0.5, 0.25], ["Al", "2b", 0, 0, 0.5], ["Te", "8i", 0.2406, 0.2406, 0.3719]], "relaxed_in": "r²SCAN+rVV10", "starting_structure": "a calculated one, made by putting other elements into a structure from the Materials Project or the Crystallography Open Database and relaxing it with the learned potential PET-OMat"}, "ground_state": {"method": "r²SCAN+rVV10", "program": "our DFT code", "energy_above_hull_meV_per_atom": 5, "magnetic_order": "none"}, "notes_on_the_results": {"notes": ["The supercell has 48 atoms, and its images lie 11.5 Å apart. In that cell, at one mean-value k-point, away from Γ, VASP relaxed five starting distortions with PBEsol, in which none bound the hole, and then the likeliest of them with r²SCAN+rVV10. In r²SCAN+rVV10, at that k-point, the undistorted cell's highest filled orbital is 71% on Te, 20% on Ag and 7% on Zn, counting only what lies within spheres about the atoms.", "No self-trapped hole was found. From the likeliest starting structure it spread too far to count as localised in both functionals, even when the forces that it exerts on the atoms were artificially increased. So the trapping energy is given as 0. A large polaron, wider than the cell, isn't ruled out."]}, "run_times": {"this_property": ["Our DFT code, r²SCAN single point, 2 runs (8 atoms): 8 s (36 k-points) and 14 s (200 k-points) on 4 vCPUs (Intel Xeon 6975P-C).", "Our DFT code, r²SCAN single point with band energies, 2 runs (8 atoms, 36 k-points): 8 s (bands at 13 k-points) and 22 s (bands at 49 k-points) on 4 vCPUs.", "Our DFT code, r²SCAN DFPT Γ-point phonons, permittivity and Born charges with their ground state (8 atoms, 75 k-points, 7×7×7 k-mesh for the density and further k-points of its own for the field's response): 3.4 min on 4 vCPUs (Intel Xeon 6975P-C).", "pydefect, finite-size charge corrections, 2 runs: 2 s each on 4 vCPUs (Intel Xeon)."]}}